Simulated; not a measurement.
{"formula": "HoRhSi", "space_group": "Pnma", "property": "orbital make-up of the electronic states", "method": {"name": "r²SCAN, with Löwdin's projections of the states", "program": "our DFT code", "known_error": "In our tests on 61 crystals, our DFT code and VASP agreed within 0.05 eV on a centre and 1 point on a share nine times in ten, but another choice of orbitals often changes a share by 10 to 60% of itself, and typically moves a centre by 0.1 eV, or by 0.3 for an early metal's d and 0.7 for a metal's p."}, "notes": ["Our DFT code projects the states on free atoms' orbitals, made orthogonal by Löwdin's method, and our own script averages over energy, so counts and shares are approximate.", "A shell's centre is the mean energy of the middle 80% of its filled states, over all its element's atoms, and its marks are the means around their 10% and 90% points. Its count includes its share of the bonds, so a formally empty shell has one too.", "Energies are from the Fermi level, and states are counted down to −12 eV, or −17 for Ho 5d and Si 3p. A shell may have gaps between its marks, so its centre is a mean and needn't be a level. Weight in a distant band can pull a mark far out, and the centre too.", "Densities of states are of both spins, and are converged to about 5%, except beside narrow peaks and in dips. Those at the Fermi level are averaged over about 0.1 eV, so beside a steep edge they take in its tail.", "The rest of the states lies in shells that aren't named, such as most elements' outer s, or in no orbital, as between the atoms. Most metals' empty p shells aren't projected on, so their neighbours' counts and shares take in part of that weight.", "The d shell of Ho is wide enough to take in part of the neighbours' states, so its weight in the filled states and at the Fermi level can be too high.", "The remaining notes are on the crystal's structure and ground state.", "Ho is calculated as trivalent, with its 4f electrons held in the core, so their moment and levels are left out. Its PAW file is pslibrary's, regenerated with an added f projector that was set by agreement with VASP."], "values": {"filled_shells": {"Ho 5d": {"electrons_per_atom": 2.2, "centre_eV": -2.72, "lower_mark_eV": -7.2, "upper_mark_eV": -0.5}, "Rh 4d": {"electrons_per_atom": 8.3, "centre_eV": -3.02, "lower_mark_eV": -4.7, "upper_mark_eV": -1.4}, "Si 3p": {"electrons_per_atom": 2.9, "centre_eV": -3.28, "lower_mark_eV": -5.1, "upper_mark_eV": -0.7}}, "states_at_the_fermi_level_per_eV_per_atom": 0.41, "mean_states_per_eV_per_atom_in_ranges_from_the_fermi_level": {"−1.5 to 0 eV": 0.57, "−0.3 to 0 eV": 0.5, "0 to 0.3 eV": 0.45, "0 to 1.5 eV": 0.49}, "shares_at_the_fermi_level_percent": {"Ho 5d": 36, "Rh 4d": 30, "Si 3p": 25, "the rest": 9}, "states_at_the_fermi_level_per_eV_per_atom_of_its_element": {"Ho 5d": 0.45, "Rh 4d": 0.37, "Si 3p": 0.31}}, "structure": {"cell": {"a": 6.851, "b": 4.219, "c": 7.329}, "sites": [["Ho", "4c", 0.0015, 0.25, 0.1905], ["Rh", "4c", 0.3474, 0.25, 0.9317], ["Si", "4c", 0.2038, 0.25, 0.6046]], "relaxed_in": "r²SCAN", "starting_structure": "a calculated one from the Materials Project"}, "ground_state": {"method": "r²SCAN", "program": "our DFT code", "energy_above_hull_meV_per_atom": 0, "magnetic_order_without_4f_moments": "none"}, "notes_on_the_results": {"notes": ["Within 1.5 eV of the Fermi level the density of states, per eV and atom and averaged over about 0.1 eV, is highest (0.81) at −0.90 eV. Within 1.5 eV of the Fermi level it is lowest (0.34) at +1.35 eV."]}, "run_times": {"this_property": ["Our DFT code, r²SCAN single point with density of states (12 atoms, 225 k-points, 1,440-point k-mesh for the density of states): 20 s on 16 vCPUs (AMD EPYC)."]}}